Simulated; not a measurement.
{"material": "ZnO/Mg₀.₁₂₅Zn₀.₈₇₅O on GaN(10−10)", "family": "junctions of wurtzite nitrides and oxides", "design": {"substrate": "GaN", "face": "10-10", "first": "ZnO", "second": "Mg0.125Zn0.875O"}, "junction": "ZnO/Mg₀.₁₂₅Zn₀.₈₇₅O on GaN(10−10)", "substrate": "GaN", "face": "10-10", "method": "VASP. Each layer is strained to the substrate's lattice and relaxed in r²SCAN+rVV10. Its band edges are HSE06's, plus the shift that spin–orbit coupling gives the valence edge in r²SCAN. A superlattice of the two, relaxed in r²SCAN, lines them up. An alloy's conduction edge is the centre of its lowest unfolded valley.", "check_against_measurements": {"summary": "Against ten measured wurtzite junctions, all with GaN or ZnO as one side, changes in the barrier for holes were worse than predicting none. That comes from ScAlN on GaN, which missed a second-hand value (Jin et al., 2020, as quoted by Lonergan et al., 2026) by 0.79 eV. Our DFT code gives the same barrier within 0.01, and the cause is unchecked. Scandium was left out of these rules after that was seen. The other nine missed by 0.07 on average, where their measured barriers average only 0.11 and none is over 0.25, so they miss the bar too. Of four barriers for electrons, two came out at about half the measured value, and one at over twice it. Larger barriers are unchecked, and the gaps weren't scored.", "properties": {"barrier for electrons": {"bar": "missed, with only four measured junctions against the six needed, which were 0.18 eV off on barriers that average 0.33", "least_change_taken_as_resolved": "0.35 eV"}, "barrier for holes": {"bar": "missed, with an error in a change of 0.25 eV, or 0.09 without one junction with scandium, where predicting no change has 0.17 and the bar is half of that", "least_change_taken_as_resolved": "0.35 eV"}}, "failed": {"barrier for holes, counting one junction with scandium, which was then left out of the family": "an error in a change of 0.25 eV, against a bar of 0.09 and 0.17 for predicting no change"}}, "limits": "The atoms are at rest and the interfaces abrupt. Each layer is taken as coherent and uniform, whether or not it could be grown so. This method's gaps are mostly too small, by up to about 0.3 eV in cubic III–V compounds, 0.5 in cubic II–VI ones and 0.9 in ZnO, so it can close a narrow gap that is really open. An alloy's small cell can split its top valence bands without any strain, which lifts its valence edge. The small cell also mixes the valleys, so the conduction edge can lie 0.3 eV above the cell's lowest level, and is then uncertain by about 0.1.", "definition": "A barrier is the step in energy that a carrier meets in passing from the first layer into the second, as the mean of the superlattice's two interfaces. For electrons it is the second layer's conduction edge less the first's, and for holes the first layer's valence edge less the second's.", "barriers_eV": {"HSE06": {"electrons": 0.166, "holes": 0.102}, "HSE06 with spin–orbit coupling": {"electrons": 0.166, "holes": 0.101}}, "alignment_as_calculated": "of type I, with both carriers in the first layer, though its smaller barrier is near enough to zero for the method's error to change the type", "first_layer": {"material": "ZnO", "cell": "four atoms", "unstrained_a_by_Vegards_law_A": 3.228, "mean_strain_in_plane_percent": -1.03, "strain_along_growth_axis_percent": 1.32, "mean_tensile_stress_in_plane_GPa": -1.8, "mean_bond_lengths_A": {"Zn–O": 1.965}, "band_gap_eV": {"HSE06": 2.481, "HSE06 with spin–orbit coupling": 2.475}, "HSE06_valleys_above_conduction_edge_eV": {"Γ": [0.0], "U": [4.81, 4.86, 4.81], "M": [5.31, 5.43, 5.31], "K": [6.89]}, "r2SCAN_splitting_of_top_two_valence_bands_eV": 0.074, "structure_before_relaxing": {"cell_A": [[5.181, 0.0, 0.0], [0.0, 3.182, 0.0], [0.0, -1.591, 2.813]], "symbols": ["Zn", "O", "Zn", "O"], "positions_A": [[1.295, 0.0, 1.875], [3.238, 0.0, 1.875], [3.886, 1.591, 0.938], [0.648, 1.591, 0.938]]}, "structure_after_relaxing": {"cell_A": [[5.181, 0.0, 0.0], [0.0, 3.182, 0.0], [0.0, -1.591, 2.832]], "symbols": ["Zn", "O", "Zn", "O"], "positions_A": [[1.282, 0.001, 1.894], [3.251, -0.001, 1.909], [3.872, 1.59, 0.938], [0.661, 1.592, 0.923]]}}, "second_layer": {"material": "Mg0.125Zn0.875O", "cell": "one special quasirandom structure of 32 atoms", "unstrained_a_by_Vegards_law_A": 3.229, "mean_strain_in_plane_percent": -1.03, "strain_along_growth_axis_percent": 1.27, "mean_tensile_stress_in_plane_GPa": -1.6, "mean_bond_lengths_A": {"Mg–O": 1.954, "Zn–O": 1.967}, "band_gap_eV": {"HSE06": 2.749, "HSE06 with spin–orbit coupling": 2.742}, "HSE06_valleys_above_conduction_edge_eV": {"Γ": [0.0], "U": [4.66, 4.71, 4.66], "M": [5.22, 5.35, 5.22], "K": [6.55]}, "r2SCAN_splitting_of_top_two_valence_bands_by_strain_and_the_cells_low_symmetry_eV": 0.074, "structure_before_relaxing": {"cell_A": [[10.362, 0.0, 0.0], [0.0, 6.364, 0.0], [0.0, -3.182, 5.628]], "symbols": ["Mg", "O", "Zn", "O", "Zn", "O", "Mg", "O", "Zn", "O", "Zn", "O", "Zn", "O", "Zn", "O", "Zn", "O", "Zn", "O", "Zn", "O", "Zn", "O", "Zn", "O", "Zn", "O", "Zn", "O", "Zn", "O"], "positions_A": [[1.295, 0.0, 1.876], [3.238, 0.0, 1.876], [3.886, 1.591, 0.938], [0.648, 1.591, 0.938], [1.295, -1.591, 4.69], [3.238, -1.591, 4.69], [3.886, 0.0, 3.752], [0.648, 0.0, 3.752], [1.295, 3.182, 1.876], [3.238, 3.182, 1.876], [3.886, 4.773, 0.938], [0.648, 4.773, 0.938], [1.295, 1.591, 4.69], [3.238, 1.591, 4.69], [3.886, 3.182, 3.752], [0.648, 3.182, 3.752], [6.476, 0.0, 1.876], [8.419, 0.0, 1.876], [9.067, 1.591, 0.938], [5.829, 1.591, 0.938], [6.476, -1.591, 4.69], [8.419, -1.591, 4.69], [9.067, 0.0, 3.752], [5.829, 0.0, 3.752], [6.476, 3.182, 1.876], [8.419, 3.182, 1.876], [9.067, 4.773, 0.938], [5.829, 4.773, 0.938], [6.476, 1.591, 4.69], [8.419, 1.591, 4.69], [9.067, 3.182, 3.752], [5.829, 3.182, 3.752]]}, "structure_after_relaxing": {"cell_A": [[10.362, 0.0, 0.0], [0.0, 6.364, 0.0], [0.0, -3.182, 5.664]], "symbols": ["Mg", "O", "Zn", "O", "Zn", "O", "Mg", "O", "Zn", "O", "Zn", "O", "Zn", "O", "Zn", "O", "Zn", "O", "Zn", "O", "Zn", "O", "Zn", "O", "Zn", "O", "Zn", "O", "Zn", "O", "Zn", "O"], "positions_A": [[1.27, 0.003, 1.882], [3.23, -0.0, 1.922], [3.868, 1.575, 0.94], [0.662, 1.588, 0.926], [1.281, -1.587, 4.731], [3.256, -1.583, 4.738], [3.872, -0.003, 3.77], [0.676, 0.001, 3.745], [1.282, 3.184, 1.885], [3.257, 3.182, 1.907], [3.867, 4.789, 0.939], [0.662, 4.78, 0.927], [1.281, 1.589, 4.732], [3.256, 1.579, 4.737], [3.862, 3.18, 3.779], [0.665, 3.183, 3.754], [6.477, 0.001, 1.903], [8.45, -0.001, 1.908], [9.053, 1.597, 0.931], [5.844, 1.587, 0.926], [6.463, -1.587, 4.725], [8.433, -1.593, 4.735], [9.066, -0.002, 3.776], [5.83, 0.001, 3.757], [6.454, 3.184, 1.895], [8.427, 3.181, 1.907], [9.053, 4.764, 0.932], [5.843, 4.78, 0.926], [6.463, 1.589, 4.726], [8.434, 1.589, 4.736], [9.055, 3.179, 3.765], [5.839, 3.183, 3.758]]}}, "superlattice_before_relaxing": {"cell_A": [[10.362, 0.0, 0.0], [0.0, 6.364, 0.0], [0.0, 0.0, 22.658]], "symbols": ["Zn", "O", "Zn", "O", "Zn", "O", "Zn", "O", "Zn", "O", "Zn", "O", "Zn", "O", "Zn", "O", "Zn", "O", "Zn", "O", "Zn", "O", "Zn", "O", "Zn", "O", "Zn", "O", "Zn", "O", "Zn", "O", "Zn", "O", "Zn", "O", "Zn", "O", "Zn", "O", "Zn", "O", "Zn", "O", "Zn", "O", "Zn", "O", "Zn", "O", "Zn", "O", "Zn", "O", "Zn", "O", "Zn", "O", "Zn", "O", "Zn", "O", "Zn", "O", "Mg", "O", "Zn", "O", "Zn", "O", "Mg", "O", "Zn", "O", "Zn", "O", "Zn", "O", "Zn", "O", "Zn", "O", "Zn", "O", "Zn", "O", "Zn", "O", "Zn", "O", "Zn", "O", "Zn", "O", "Zn", "O", "Mg", "O", "Zn", "O", "Zn", "O", "Mg", "O", "Zn", "O", "Zn", "O", "Zn", "O", "Zn", "O", "Zn", "O", "Zn", "O", "Zn", "O", "Zn", "O", "Zn", "O", "Zn", "O", "Zn", "O", "Zn", "O"], "positions_A": [[1.282, 0.001, 1.894], [3.251, 6.363, 1.909], [3.872, 1.59, 0.938], [0.661, 1.592, 0.923], [1.282, 4.774, 4.727], [3.251, 4.772, 4.742], [3.872, 6.363, 3.771], [0.661, 0.001, 3.756], [1.282, 3.183, 7.559], [3.251, 3.181, 7.574], [3.872, 4.772, 6.603], [0.661, 4.774, 6.588], [1.282, 1.592, 10.392], [3.251, 1.59, 10.407], [3.872, 3.181, 9.436], [0.661, 3.183, 9.421], [1.282, 3.183, 1.894], [3.251, 3.181, 1.909], [3.872, 4.772, 0.938], [0.661, 4.774, 0.923], [1.282, 1.592, 4.727], [3.251, 1.59, 4.742], [3.872, 3.181, 3.771], [0.661, 3.183, 3.756], [1.282, 0.001, 7.559], [3.251, 6.363, 7.574], [3.872, 1.59, 6.603], [0.661, 1.592, 6.588], [1.282, 4.774, 10.392], [3.251, 4.772, 10.407], [3.872, 6.363, 9.436], [0.661, 0.001, 9.421], [6.463, 0.001, 1.894], [8.432, 6.363, 1.909], [9.054, 1.59, 0.938], [5.842, 1.592, 0.923], [6.463, 4.774, 4.727], [8.432, 4.772, 4.742], [9.054, 6.363, 3.771], [5.842, 0.001, 3.756], [6.463, 3.183, 7.559], [8.432, 3.181, 7.574], [9.054, 4.772, 6.603], [5.842, 4.774, 6.588], [6.463, 1.592, 10.392], [8.432, 1.59, 10.407], [9.054, 3.181, 9.436], [5.842, 3.183, 9.421], [6.463, 3.183, 1.894], [8.432, 3.181, 1.909], [9.054, 4.772, 0.938], [5.842, 4.774, 0.923], [6.463, 1.592, 4.727], [8.432, 1.59, 4.742], [9.054, 3.181, 3.771], [5.842, 3.183, 3.756], [6.463, 0.001, 7.559], [8.432, 6.363, 7.574], [9.054, 1.59, 6.603], [5.842, 1.592, 6.588], [6.463, 4.774, 10.392], [8.432, 4.772, 10.407], [9.054, 6.363, 9.436], [5.842, 0.001, 9.421], [1.27, 0.003, 13.212], [3.23, 6.364, 13.252], [3.868, 1.575, 12.27], [0.662, 1.588, 12.256], [1.281, 4.777, 16.061], [3.256, 4.781, 16.068], [3.872, 6.361, 15.1], [0.676, 0.001, 15.075], [1.282, 3.184, 13.215], [3.257, 3.182, 13.237], [3.867, 4.789, 12.269], [0.662, 4.78, 12.257], [1.281, 1.589, 16.062], [3.256, 1.579, 16.067], [3.862, 3.18, 15.109], [0.665, 3.183, 15.084], [6.477, 0.001, 13.233], [8.45, 6.363, 13.238], [9.053, 1.597, 12.261], [5.844, 1.587, 12.256], [6.463, 4.777, 16.055], [8.433, 4.771, 16.065], [9.066, 6.362, 15.106], [5.83, 0.001, 15.087], [6.454, 3.184, 13.225], [8.427, 3.181, 13.237], [9.053, 4.764, 12.262], [5.843, 4.78, 12.256], [6.463, 1.589, 16.056], [8.434, 1.589, 16.066], [9.055, 3.179, 15.095], [5.839, 3.183, 15.088], [1.27, 3.185, 18.876], [3.23, 3.182, 18.916], [3.868, 4.757, 17.934], [0.662, 4.77, 17.92], [1.281, 1.595, 21.725], [3.256, 1.599, 21.732], [3.872, 3.179, 20.764], [0.676, 3.183, 20.738], [1.282, 0.002, 18.879], [3.257, 0.0, 18.901], [3.867, 1.607, 17.933], [0.662, 1.598, 17.921], [1.281, 4.771, 21.726], [3.256, 4.761, 21.731], [3.862, 6.362, 20.773], [0.665, 0.001, 20.748], [6.477, 3.183, 18.897], [8.45, 3.181, 18.902], [9.053, 4.779, 17.925], [5.844, 4.769, 17.92], [6.463, 1.595, 21.719], [8.433, 1.589, 21.729], [9.066, 3.18, 20.769], [5.83, 3.183, 20.751], [6.454, 0.002, 18.889], [8.427, 6.363, 18.9], [9.053, 1.582, 17.926], [5.843, 1.598, 17.92], [6.463, 4.771, 21.72], [8.434, 4.771, 21.73], [9.055, 6.361, 20.759], [5.839, 0.001, 20.752]]}, "superlattice_after_relaxing": {"cell_A": [[10.362, 0.0, 0.0], [0.0, 6.364, 0.0], [0.0, 0.0, 22.658]], "symbols": ["Zn", "O", "Zn", "O", "Zn", "O", "Zn", "O", "Zn", "O", "Zn", "O", "Zn", "O", "Zn", "O", "Zn", "O", "Zn", "O", "Zn", "O", "Zn", "O", "Zn", "O", "Zn", "O", "Zn", "O", "Zn", "O", "Zn", "O", "Zn", "O", "Zn", "O", "Zn", "O", "Zn", "O", "Zn", "O", "Zn", "O", "Zn", "O", "Zn", "O", "Zn", "O", "Zn", "O", "Zn", "O", "Zn", "O", "Zn", "O", "Zn", "O", "Zn", "O", "Mg", "O", "Zn", "O", "Zn", "O", "Mg", "O", "Zn", "O", "Zn", "O", "Zn", "O", "Zn", "O", "Zn", "O", "Zn", "O", "Zn", "O", "Zn", "O", "Zn", "O", "Zn", "O", "Zn", "O", "Zn", "O", "Mg", "O", "Zn", "O", "Zn", "O", "Mg", "O", "Zn", "O", "Zn", "O", "Zn", "O", "Zn", "O", "Zn", "O", "Zn", "O", "Zn", "O", "Zn", "O", "Zn", "O", "Zn", "O", "Zn", "O", "Zn", "O"], "positions_A": [[1.281, 0.001, 1.899], [3.25, 6.363, 1.904], [3.87, 1.588, 0.93], [0.661, 1.592, 0.927], [1.28, 4.774, 4.732], [3.25, 4.772, 4.737], [3.871, 6.363, 3.765], [0.659, 0.001, 3.76], [1.281, 3.183, 7.564], [3.251, 3.181, 7.572], [3.87, 4.772, 6.599], [0.66, 4.774, 6.593], [1.28, 1.594, 10.398], [3.251, 1.59, 10.407], [3.87, 3.181, 9.435], [0.659, 3.183, 9.425], [1.281, 3.183, 1.899], [3.251, 3.181, 1.903], [3.87, 4.773, 0.93], [0.661, 4.774, 0.927], [1.28, 1.592, 4.732], [3.25, 1.59, 4.737], [3.871, 3.181, 3.765], [0.66, 3.183, 3.76], [1.28, 0.001, 7.565], [3.25, 6.363, 7.571], [3.87, 1.59, 6.599], [0.66, 1.592, 6.593], [1.28, 4.772, 10.398], [3.251, 4.772, 10.407], [3.87, 6.363, 9.433], [0.66, 0.001, 9.427], [6.461, 0.001, 1.897], [8.431, 6.363, 1.903], [9.052, 1.589, 0.932], [5.842, 1.592, 0.925], [6.461, 4.774, 4.732], [8.431, 4.772, 4.736], [9.051, 6.363, 3.764], [5.841, 0.001, 3.759], [6.46, 3.183, 7.566], [8.43, 3.181, 7.568], [9.051, 4.772, 6.597], [5.84, 4.774, 6.593], [6.46, 1.592, 10.4], [8.431, 1.59, 10.401], [9.051, 3.181, 9.429], [5.84, 3.183, 9.428], [6.461, 3.183, 1.898], [8.431, 3.181, 1.902], [9.052, 4.772, 0.932], [5.842, 4.774, 0.925], [6.461, 1.592, 4.732], [8.431, 1.59, 4.736], [9.052, 3.181, 3.764], [5.841, 3.183, 3.76], [6.461, 0.001, 7.565], [8.431, 6.363, 7.569], [9.051, 1.59, 6.597], [5.84, 1.592, 6.593], [6.46, 4.774, 10.4], [8.431, 4.772, 10.401], [9.052, 6.363, 9.43], [5.84, 0.001, 9.427], [1.273, 0.002, 13.215], [3.231, 6.364, 13.254], [3.869, 1.576, 12.272], [0.665, 1.586, 12.261], [1.283, 4.778, 16.065], [3.258, 4.783, 16.065], [3.87, 6.363, 15.099], [0.68, 0.001, 15.075], [1.282, 3.184, 13.217], [3.257, 3.182, 13.237], [3.869, 4.788, 12.271], [0.665, 4.782, 12.261], [1.283, 1.588, 16.065], [3.258, 1.578, 16.065], [3.862, 3.18, 15.11], [0.668, 3.183, 15.087], [6.477, 0.001, 13.239], [8.451, 6.363, 13.235], [9.055, 1.598, 12.257], [5.844, 1.587, 12.263], [6.463, 4.778, 16.06], [8.435, 4.772, 16.062], [9.069, 6.362, 15.101], [5.826, 0.001, 15.091], [6.455, 3.183, 13.231], [8.429, 3.181, 13.234], [9.055, 4.764, 12.258], [5.844, 4.779, 12.263], [6.464, 1.588, 16.06], [8.435, 1.588, 16.062], [9.057, 3.18, 15.092], [5.84, 3.183, 15.094], [1.273, 3.184, 18.878], [3.23, 3.182, 18.914], [3.869, 4.757, 17.931], [0.665, 4.767, 17.924], [1.284, 1.593, 21.727], [3.258, 1.602, 21.724], [3.871, 3.18, 20.758], [0.681, 3.182, 20.739], [1.283, 0.002, 18.879], [3.258, 0.0, 18.898], [3.868, 1.608, 17.931], [0.665, 1.6, 17.924], [1.284, 4.772, 21.727], [3.258, 4.759, 21.724], [3.863, 6.362, 20.771], [0.667, 0.0, 20.749], [6.478, 3.183, 18.899], [8.451, 3.181, 18.898], [9.056, 4.779, 17.921], [5.844, 4.769, 17.924], [6.465, 1.597, 21.72], [8.436, 1.589, 21.725], [9.07, 3.18, 20.765], [5.827, 3.183, 20.751], [6.455, 0.001, 18.893], [8.429, 6.363, 18.896], [9.056, 1.583, 17.921], [5.844, 1.597, 17.924], [6.465, 4.769, 21.72], [8.436, 4.77, 21.726], [9.057, 6.362, 20.755], [5.84, 0.001, 20.756]]}, "run_times": ["r²SCAN+rVV10 relaxation of a strained layer in VASP, 2 runs (4 to 32 atoms): 139 to 1,848 s each on 16 vCPUs (AMD EPYC).", "r²SCAN and HSE06 levels of a strained layer in VASP, 2 runs (4 to 32 atoms): 332 to 4,360 s each on 16 vCPUs (AMD EPYC).", "r²SCAN levels of a strained layer, without and with spin–orbit coupling, in VASP, 2 runs (4 to 32 atoms): 54 to 1,168 s each on 16 vCPUs (AMD EPYC, Intel Xeon).", "r²SCAN relaxation of the superlattice in VASP (128 atoms): 1,584 s on 60 vCPUs (AMD EPYC)."]}